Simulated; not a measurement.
{"formula": "Eu2SI2", "space_group": "R-3m", "property": "Mössbauer parameters", "of": {"nucleus": "151Eu"}, "method": {"name": "r²SCAN+rVV10", "program": "dft", "known_error": "In our tests its isomer shifts missed 26 measured ones by 1.3 mm/s on average, of a range of 14."}, "notes": ["The parameters are for atoms at rest. Velocities are for the γ ray of 21.54 keV. The coupling is eQVzz, for the ground level's tabulated quadrupole moment Q of +903 mb (Stone, IAEA, INDC(NDS)-0833, 2021).", "The isomer shift is against EuF₃, from the density at the nucleus by a straight line that is fitted to the measured shifts of 26 sites. It spreads the shifts of Eu(II) about half as widely again as they are measured. For Eu(III) it has held only in oxides and a fluoride. Beside Cl and Br, r²SCAN left that ion partly divalent, and its shift 4 mm/s too low. We haven't compared this nucleus's calculated couplings with measured ones.", "Spin–orbit coupling is left out, which can move the gradients at and beside Eu and I. In our tests it moved some heavy elements' by next to nothing, and Bi's in Bi₂Se₃ by over half.", "The gradients are those of the magnetic state, whose order, uneven filling of the orbitals or slight distortion can give a site a gradient or an asymmetry that the structure's symmetry forbids.", "The remaining notes are on the crystal's structure and ground state.", "r²SCAN can make the volume of a compound of divalent Eu 5% too small.", "r²SCAN puts europium's filled 4f states too high, so the real gap may be much wider than r²SCAN's.", "r²SCAN+rVV10 can choose the wrong magnetic order, or give one to a crystal that really has none."], "caution": "The crystal's structure or ground state is in some doubt; see the notes after the results.", "values": {"sites": {"Eu": {"isomer_shift_mm_per_s": -11.7, "quadrupole_coupling_mm_per_s": 0.42, "Vzz_1e21_V_per_m2": 0.33, "asymmetry": 0, "Vzz_axis": "along c"}}}, "structure": {"cell": {"a": 4.344, "c": 31.715}, "sites": [["Eu", "6c", 0, 0, 0.3842], ["S", "3a", 0, 0, 0], ["I", "6c", 0, 0, 0.2203]], "relaxed_in": "r²SCAN+rVV10", "starting_structure": "a calculated one from the Alexandria database"}, "ground_state": {"method": "r²SCAN+rVV10", "program": "dft", "energy_above_hull_meV_per_atom": 44, "magnetic_order": "ferromagnetic", "kind_of_order_is_decided_in_this_method": false}, "notes_on_the_results": {"notes": ["No hyperfine field is given, since in our tests at Eu and Gd its contact part was 3 to 8 times the whole measured field.", "The remaining notes are on the crystal's structure and ground state.", "The magnetic order is undecided, since the lowest states are too close to rank with confidence."]}, "run_times": {"this_property": ["r²SCAN+rVV10 single point with electric field gradients, 2 runs (5 atoms, spin-polarised): 27 s (1,250 k-points) and 28 s (2,700 k-points) on 16 vCPUs."]}}